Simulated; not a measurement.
{"formula": "Ba2CuO2Se", "space_group": "P4/mmm", "property": "phonon spectrum", "method": {"name": "harmonic phonons by finite displacements in r²SCAN", "program": "The DFT code for the forces and phonopy 4.13 for the interpolation, with our own scripts for the force constants and sums", "known_error": "In our tests on crystals that r²SCAN makes magnetic metals, the highest optical frequency at Γ, without any longitudinal shift, was typically 4% from the measured one and at worst 19% (12 crystals), but it gave a stable ferromagnet (hcp Co) a large imaginary mode in two programs."}, "notes": ["The force constants are from frozen waves at 6 distinct wavevectors, on a superlattice that is at least 8 Å across.", "The electrons are smeared by 0.15 eV, which weakens any anomaly that comes from the Fermi surface.", "On a superlattice under 10 Å across the displacements may be off by 5% or more, since it has few of the long waves on which they rest.", "The sums over the modes are given whether or not the crystal survives to each temperature, and leave out anharmonicity, thermal expansion, the electrons' part and the spins' part.", "The k-points can move a metal's low modes far: in our tests a denser mesh raised one by half in one metal, and made a large imaginary one real in another.", "The spectrum is that of this magnetic state, and weak moments that the real metal lacks could hide an instability.", "An instability that the Fermi surface causes between the calculated wavevectors could be missed, as could a weak one to a uniform strain.", "The Debye temperature is that of a Debye spectrum with the same mean frequency, and can lie far from the usual one, which rests on the sound waves.", "The dispersion's lines are in the reciprocal axes of the conventional cell, and run from Γ up to the wave that doubles the primitive cell. A point with * is interpolated, which is least sure for the lowest branches, and can make a real mode imaginary. On a superlattice under 10 Å across, a low mode with * can be off by half or more, as one was in our test of HfVGe.", "The remaining notes are on the crystal's structure and ground state.", "r²SCAN binds monovalent Cu in oxides too weakly against divalent Cu and the metal, by about 0.1 eV for each Cu atom in our test against measurement. So it makes Cu₂O unstable against CuO and Cu, though the real one is stable.", "Without a U, r²SCAN can turn an insulating oxide or halide with moments into a metal."], "caution": "Some of these results are doubtful; see the notes after them.", "values": {"has_imaginary_modes": false, "highest_frequency_cm-1": 439, "optical_frequencies_at_gamma_cm-1": [82, 82, 103, 109, 109, 135, 144, 144, 150, 232, 309, 309, 335, 423, 423], "frequencies_at_zone_boundary_cm-1": {"Z": [41, 41, 61, 61, 66, 102, 118, 118, 142, 142, 143, 151, 232, 309, 309, 359, 423, 423], "X": [63, 71, 76, 82, 101, 107, 118, 134, 145, 152, 174, 221, 265, 273, 308, 358, 382, 397], "M": [76, 88, 103, 103, 110, 110, 126, 141, 141, 174, 199, 233, 233, 246, 246, 257, 415, 439], "R": [77, 81, 84, 91, 92, 102, 105, 129, 141, 157, 174, 220, 266, 272, 308, 359, 380, 397], "A": [89, 103, 103, 104, 108, 109, 109, 142, 142, 174, 199, 233, 233, 246, 246, 257, 410, 435]}, "dispersion_cm-1": {"(ζ, 0, 0)": {"ζ = 0": [0, 0, 0, 82, 82, 103, 109, 109, 135, 144, 144, 150, 232, 309, 309, 335, 423, 423], "ζ = 1/8*": [25, 31, 50, 81, 81, 104, 110, 114, 138, 142, 147, 161, 233, 309, 316, 329, 419, 420], "ζ = 1/4*": [47, 56, 76, 79, 92, 107, 110, 121, 140, 144, 157, 186, 238, 308, 313, 332, 407, 411], "ζ = 3/8*": [63, 69, 74, 77, 106, 107, 118, 124, 144, 150, 169, 210, 250, 292, 308, 349, 391, 401], "ζ = 1/2": [63, 71, 76, 82, 101, 107, 118, 134, 145, 152, 174, 221, 265, 273, 308, 358, 382, 397]}, "(ζ, ζ, 0)": {"ζ = 0": [0, 0, 0, 82, 82, 103, 109, 109, 135, 144, 144, 150, 232, 309, 309, 335, 423, 423], "ζ = 1/8*": [34, 38, 69, 77, 86, 104, 114, 116, 137, 140, 157, 168, 233, 302, 323, 328, 405, 426], "ζ = 1/4*": [60, 71, 75, 97, 104, 108, 119, 127, 130, 152, 184, 203, 235, 278, 293, 354, 369, 431], "ζ = 3/8*": [73, 82, 94, 106, 107, 108, 123, 136, 139, 165, 206, 234, 234, 245, 255, 294, 403, 436], "ζ = 1/2": [76, 88, 103, 103, 110, 110, 126, 141, 141, 174, 199, 233, 233, 246, 246, 257, 415, 439]}, "(0, 0, ζ)": {"ζ = 0": [0, 0, 0, 82, 82, 103, 109, 109, 135, 144, 144, 150, 232, 309, 309, 335, 423, 423], "ζ = 1/8*": [13, 13, 23, 79, 79, 105, 110, 110, 136, 144, 144, 150, 232, 309, 309, 339, 423, 423], "ζ = 1/4*": [25, 25, 44, 73, 73, 107, 114, 114, 138, 143, 143, 149, 232, 309, 309, 347, 423, 423], "ζ = 3/8*": [36, 36, 59, 65, 65, 105, 117, 117, 142, 142, 142, 150, 232, 309, 309, 356, 423, 423], "ζ = 1/2": [41, 41, 61, 61, 66, 102, 118, 118, 142, 142, 143, 151, 232, 309, 309, 359, 423, 423]}}, "density_of_states": {"bin_width_cm-1": 25, "percent_of_modes": [0, 1, 7, 15, 19, 10, 7, 3, 4, 7, 4, 4, 4, 3, 3, 3, 4, 3]}, "mean_frequency_cm-1": 188, "mean_frequency_by_element_cm-1": {"Ba": 102, "Cu": 189, "O": 313, "Se": 111}, "debye_temperature_of_the_mean_frequency_K": 361, "widest_gap_cm-1": 0, "zero_point_energy_meV_per_atom": 35.0, "vibrational_free_energy_meV_per_atom": {"50 K": 34, "100 K": 31, "200 K": 12, "298 K": -17, "600 K": -148, "1000 K": -381}, "vibrational_entropy_J_per_K_mol_atoms": {"50 K": 3.7, "100 K": 11.4, "200 K": 24.0, "298 K": 32.7, "600 K": 49.4, "1000 K": 61.9}, "isochoric_heat_capacity_J_per_K_mol_atoms": {"50 K": 7.5, "100 K": 14.9, "200 K": 20.9, "298 K": 22.9, "600 K": 24.4, "1000 K": 24.7}, "isochoric_specific_heat_at_298_K_J_per_g_K": 0.306, "mean_on_site_force_constant_N_per_m": {"Ba": 94, "Cu": 152, "O": 99, "Se": 61}, "rms_displacement_along_one_axis_at_298_K_Å": {"Ba": 0.086, "Cu": 0.079, "O": 0.092, "Se": 0.098}, "rms_displacement_along_one_axis_at_0_K_Å": {"Ba": 0.037, "Cu": 0.041, "O": 0.061, "Se": 0.045}, "rms_displacement_by_axis_at_298_K_Å": {"Ba": {"c": 0.086, "perpendicular to c": 0.086}, "Cu": {"c": 0.093, "perpendicular to c": 0.071}, "O": {"c": 0.106, "perpendicular to c": 0.085}, "Se": {"c": 0.112, "perpendicular to c": 0.09}}}, "structure": {"cell": {"a": 4.022, "c": 7.464}, "sites": [["Ba", "2g", 0, 0, 0.2479], ["Cu", "1c", 0.5, 0.5, 0], ["O", "2f", 0, 0.5, 0], ["Se", "1d", 0.5, 0.5, 0.5]], "relaxed_in": "r²SCAN", "starting_structure": "a calculated one from the Materials Project"}, "ground_state": {"method": "r²SCAN", "program": "dft", "energy_above_hull_meV_per_atom": 18, "magnetic_order": "antiferromagnetic"}, "notes_on_the_results": {"notes": ["The zone's boundary is listed only where a wave doubles the cell. The softest mode there has 72% of its kinetic energy on Ba and 19% on Cu, and moves the atoms mostly perpendicular to c.", "The spectrum has no gap wider than 6 cm⁻¹.", "It's calculated as a metal, without LO–TO splitting, so if the real crystal has a gap, the top of each band of modes may be too low.", "The forces are those of its calculated antiferromagnetic order at 0 K.", "The remaining notes are on the crystal's structure and ground state.", "Only some starts reach its moments, and DFT often gives such a metal moments that the real one lacks, so this one's may not be real."]}, "run_times": {"this_property": ["r²SCAN single point, 23 runs (spin-polarised): from 18 s (12 atoms, 400 k-points) to 1.7 min (24 atoms, 200 k-points) on 16 vCPUs (AMD EPYC), summing to 25 min.", "phonopy, phonon spectrum and thermal properties from given force constants (6 atoms): 1 s on 4 vCPUs (AMD EPYC).", "phonopy, phonon density of states from given force constants (6 atoms): 2 s on 4 vCPUs (AMD EPYC).", "phonopy, phonon dispersion from given force constants (6 atoms): 2 s on 4 vCPUs (AMD EPYC).", "Together these used 6.5 vCPU-hours."]}}